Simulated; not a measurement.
{"formula": "BaSrFe4O8", "space_group": "P-31m", "property": "electronic permittivity and Born charges", "method": {"name": "HSE06 perturbation theory, with the ions held, on the structure from r²SCAN+U (U = 2.5 eV on Fe), in its magnetic order", "program": "dft", "known_error": "In our tests of HSE06 on 15 magnetic insulators, beside four in which it gave no value or didn't finish, the electronic permittivity was typically 6% from the measured one, and no crystal's mean error was much over 10%, except in two compounds of Eu, whose values were 20 and 51% too high."}, "notes": ["The indices and the reflectance, at normal incidence, hold well below the gap and above the vibrations, and the polarisability is by Clausius and Mossotti's relation. A single permittivity is a mean over directions, and the single index and the reflectance follow from the mean electronic permittivity. The principal indices are listed lowest first, and the birefringence is their spread.", "Tensors have x along a and y in the plane of a and b, and a Born tensor is that of the atom at its site's listed position, with a row for each direction of the field. An element's sites are numbered in the structure's order.", "The structure's stability wasn't tested in HSE06.", "The remaining notes are on the crystal's structure and ground state.", "In our tests on oxides, the gap in r²SCAN with a U missed measured ones by 0.5 eV on average, and was about as often too wide as too narrow.", "r²SCAN+U can choose the wrong magnetic order, or give one to a crystal that really has none."], "caution": "The crystal's structure or ground state is in some doubt; see the notes after the results.", "structure": {"cell": {"a": 5.457, "c": 8.085}, "sites": [["Ba", "1a", 0, 0, 0], ["Sr", "1b", 0, 0, 0.5], ["Fe", "4h", "1/3", "2/3", 0.2283], ["O", "2c", "1/3", "2/3", 0], ["O", "6k", 0.3389, 0, 0.2901]], "relaxed_in": "r²SCAN+U (U = 2.5 eV on Fe)", "starting_structure": "a measured one from the Crystallography Open Database"}, "values": {"electronic_permittivity": 3.83, "refractive_index": 1.96, "principal_refractive_indices": [1.883, 1.994, 1.994], "birefringence": 0.111, "reflectance_below_the_gap": 0.105, "electronic_polarisability_Å3_per_formula_unit": 24.2, "electronic_permittivity_tensor": [[3.98, 0, 0], [0, 3.98, 0], [0, 0, 3.55]], "born_charges_e": [{"site": "Ba", "mean": 2.48, "tensor": [[2.85, 0, 0], [0, 2.85, 0], [0, 0, 1.75]]}, {"site": "Sr", "mean": 2.93, "tensor": [[2.4, 0, 0], [0, 2.4, 0], [0, 0, 3.99]]}, {"site": "Fe", "mean": 2.72, "tensor": [[2.97, 0.3, 0], [-0.3, 2.97, 0], [0, 0, 2.21]]}, {"site": "O1", "mean": -1.7, "tensor": [[-1.32, 0, 0], [0, -1.32, 0], [0, 0, -2.46]]}, {"site": "O2", "mean": -2.15, "tensor": [[-1.79, 0, 0.3], [0, -3.04, 0], [0.55, 0, -1.61]]}]}, "ground_state": {"method": "r²SCAN+U", "program": "dft", "energy_above_hull_meV_per_atom": 0, "magnetic_order": "antiferromagnetic"}, "notes_on_the_results": {"notes": ["The remaining notes are on the crystal's structure and ground state.", "Learned potentials relaxed some other structures of this formula and put them higher, and DFT didn't calculate them, so one may still be lower."]}, "run_times": {"this_property": ["HSE06 single point (14 atoms, 18 k-points, spin-polarised): 61 s on 16 vCPUs (Intel Xeon).", "HSE06 DFPT permittivity and Born charges with their ground state (14 atoms, 18 k-points, spin-polarised): 4.3 min on 16 vCPUs (AMD EPYC).", "Together these used 85 vCPU-minutes."]}}